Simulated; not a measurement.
{"material": "AlN with Mg on 25% of the cation sites and Zr on 25% of the cation sites, with the dopants filling whole columns along c, stress-free", "wanted": "its permittivity, stiffness and piezoelectric constants", "series": ["AlN with 12 Mg on cation sites and 12 Zr on cation sites, in a cell of 48 formula units, stress-free: the dopants' arrangement changes", "AlN with n Mg on cation sites and n Zr on cation sites, in a cell of 48 formula units, with the dopants filling whole columns along c, stress-free: the number n changes"], "method": "Plane-wave PAW DFT in our DFT code, at 0 K, in a neutral periodic cell of 48 formula units, Al24Mg12Zr12N48, with a smooth cutoff centred at 570 eV (510 in HSE06). Structures were searched with the learned potential PET-MAD, and relaxed on the forces of r²SCAN+rVV10. The cell's a and c are relaxed, and it keeps its hexagonal shape. Values in r²SCAN, PBEsol, LDA and HSE06 are each relaxed again in that functional, on its own lattice. Gaps are between the last filled and the first empty level on four k-points that include Γ, after a search for lower electronic states. Optical permittivities and Born charges are by perturbation theory, on k-points that our DFT code refines. The ions' harmonic response, the stiffness and the Berry phases are by finite differences on the k-point (¼, ¼, ¼), and in HSE06 on those four points.", "definitions": "Permittivities are relative and at fixed strain, stiffnesses are at fixed field, and piezoelectric constants are the proper ones. All are those of one domain, with no part from moving walls, hopping defects or a change of phase. Axis 3 is c, from a cation to the anion that it bonds along c, and the tensors are averaged about it. d33f = e33/C33 and e31f = e31 − e33·C13/C33 are a clamped film's, kt² = e33²/(e33² + ε₀·ε33·C33), and the sound speed is the longitudinal one at open circuit. The effective polar frequency is that at which one vibration with all the Born charges' strength would give the ions' part of the permittivity. The shifts are means along axis 3, for a field or a strain along it, and linearity is tested only there. Coordinations are Hoppe's effective ones.", "known_errors": ["Mean errors of r²SCAN+rVV10 against measurements at room temperature, with marks that were set beforehand: undoped wurtzites' stiffness, 5% on 15 values (mark 10%); undoped wurtzites' piezoelectric constants, 17% on 6 values (mark 20%); undoped wurtzites' static permittivity, 8% on 5 values (mark 15%); AlScN's stiffness, 5% on 14 values (mark 10%) and 8% on 6 changes with doping (mark 50%); AlScN's piezoelectric constants e, 10% on 11 values (mark 20%) and 22% on 2 changes with doping (mark 50%); AlScN's piezoelectric constants d, 13% on 7 values (mark 30%); d33 in wurtzite alloys other than AlScN, 57% on 4 values (mark 30%), which misses; their gain in d33, 37% on 6 changes with doping (mark 50%); AlN alloys' coupling, 36% on 7 values (mark 30%) and 65% on 2 changes with doping (mark 50%), which misses; AlN alloys' sound speed, 6% on 5 values (mark 7%) and 20% on 3 changes with doping (mark 50%); AlN alloys' static permittivity, 19% on 8 values (mark 20%); wurtzites' optical permittivity, 12% on 11 values (mark 10%) and 37% on 5 changes with doping (mark 50%), which misses.", "For AlN and its alloys alone, the sizes were off by these amounts: static permittivity −35 to +15% (9 values); constants e −13 to +24% (14 values); constants d −22 to +28% (9 values); coupling −4 to +94% (7 values); stiffness −16 to +14% (19 values); optical permittivity −6 to −3% (3 values).", "Most alloys' measured values are films' or resonators', and laboratories differ by up to about half, so that error may not all be the method's. Strained films, GaN's piezoelectric constants and hosts other than AlN, GaN and ZnO weren't checked against measurements.", "Against denser k-meshes, in three alloys, the semilocal permittivities, stiffnesses and e33 moved by 0.2% at most, and the shears' e by under 2%.", "In 8 polar cells VASP, along our DFT code's patterns of shifts, differed on average by 12.6% in the ions' part of ε33, 1.2% in e33 and 0.3% in C33.", "In 12 nitride alloys, the standard deviation between two or three quasi-random arrangements was 0 to 8% in e33, 1 to 12% in d33f and 0 to 5% in ε33."], "phases": {"wurtzite": {"static_permittivity_33": {"r²SCAN+rVV10": 16.89, "r²SCAN": 17.07, "PBEsol": 18.43, "LDA": 17.84, "HSE06": 17.2}, "static_permittivity_11": {"r²SCAN+rVV10": 9.73, "r²SCAN": 9.76, "PBEsol": 10.34, "LDA": 10.14, "HSE06": 9.57}, "optical_permittivity_33": {"r²SCAN+rVV10": 5.42, "r²SCAN": 5.39, "PBEsol": 5.98, "LDA": 5.91, "HSE06": 5.16}, "optical_permittivity_11": {"r²SCAN+rVV10": 5.14, "r²SCAN": 5.11, "PBEsol": 5.61, "LDA": 5.56, "HSE06": 4.9}, "e33_C_per_m2": {"r²SCAN+rVV10": 2.81, "r²SCAN": 2.75, "PBEsol": 2.99, "LDA": 3.05, "HSE06": 2.82}, "e31_C_per_m2": {"r²SCAN+rVV10": -0.81, "r²SCAN": -0.78, "PBEsol": -0.85, "LDA": -0.89, "HSE06": -0.79}, "e15_C_per_m2": {"r²SCAN+rVV10": -0.23, "r²SCAN": -0.22, "PBEsol": -0.23, "LDA": -0.25, "HSE06": -0.21}, "d33_pm_per_V": {"r²SCAN+rVV10": 22.9, "r²SCAN": 21.8, "PBEsol": 30.2, "LDA": 30.2, "HSE06": 23.4}, "d31_pm_per_V": {"r²SCAN+rVV10": -8.2, "r²SCAN": -7.7, "PBEsol": -10.7, "LDA": -10.7, "HSE06": -8.2}, "d15_pm_per_V": {"r²SCAN+rVV10": -2.3, "r²SCAN": -2.2, "PBEsol": -2.4, "LDA": -2.5, "HSE06": -2.0}, "d33f_pm_per_V": {"r²SCAN+rVV10": 13.6, "r²SCAN": 13.28, "PBEsol": 16.46, "LDA": 16.06, "HSE06": 13.9}, "e31f_C_per_m2": {"r²SCAN+rVV10": -2.42, "r²SCAN": -2.3, "PBEsol": -2.77, "LDA": -2.89, "HSE06": -2.42}, "thickness_coupling_kt2_percent": {"r²SCAN+rVV10": 20.3, "r²SCAN": 19.5, "PBEsol": 23.2, "LDA": 23.7, "HSE06": 20.5}, "C33_GPa": {"r²SCAN+rVV10": 206, "r²SCAN": 207, "PBEsol": 182, "LDA": 190, "HSE06": 203}, "C11_GPa": {"r²SCAN+rVV10": 284, "r²SCAN": 283, "PBEsol": 268, "LDA": 281, "HSE06": 286}, "C12_GPa": {"r²SCAN+rVV10": 145, "r²SCAN": 142, "PBEsol": 142, "LDA": 152, "HSE06": 145}, "C13_GPa": {"r²SCAN+rVV10": 118, "r²SCAN": 115, "PBEsol": 117, "LDA": 125, "HSE06": 117}, "C44_GPa": {"r²SCAN+rVV10": 101, "r²SCAN": 100, "PBEsol": 95, "LDA": 99, "HSE06": 104}, "sound_speed_along_c_km_per_s": {"r²SCAN+rVV10": 8.14, "r²SCAN": 8.14, "PBEsol": 7.78, "LDA": 7.88, "HSE06": 8.08}, "gap_eV": {"r²SCAN+rVV10": 2.86, "r²SCAN": 2.88, "PBEsol": 2.45, "LDA": 2.43, "HSE06": 3.71}, "lattice_constants_A": {"r²SCAN+rVV10": [3.33, 4.987], "r²SCAN": [3.333, 5.004], "PBEsol": [3.34, 4.96], "LDA": [3.315, 4.911], "HSE06": [3.332, 4.975]}, "what_explains_them_in_r²SCAN+rVV10": {"c_over_a": 1.497, "mean_u": 0.4058, "least_and_most_buckling_of_a_column_A": [0.29, 0.62], "volume_per_cation_site_A3": 23.94, "density_g_per_cm3": 3.91, "by_element": {"Al": {"coordination": 4.0, "bond_A": 1.904, "bader_charge_e": 2.49, "born_charge_11_33_e": [2.65, 2.71], "shift_against_N_pm_per_MV_per_cm": 0.32, "shift_against_N_pm_per_percent_of_strain": 1.29}, "Mg": {"coordination": 3.9, "bond_A": 2.086, "bader_charge_e": 1.7, "born_charge_11_33_e": [1.9, 2.18], "shift_against_N_pm_per_MV_per_cm": 0.53, "shift_against_N_pm_per_percent_of_strain": 1.64}, "Zr": {"coordination": 4.2, "bond_A": 2.093, "bader_charge_e": 2.3, "born_charge_11_33_e": [3.76, 4.4], "shift_against_N_pm_per_MV_per_cm": 0.69, "shift_against_N_pm_per_percent_of_strain": 1.88}, "N": {"coordination": 3.8, "bond_A": 1.976, "bader_charge_e": -2.25, "born_charge_11_33_e": [-2.74, -3.0]}}, "largest_shear_stress_that_the_held_shape_leaves_GPa": 0.4, "effective_polar_frequency_11_33_per_cm": [590, 401], "ions'_part_of_the_permittivity_33": {"linear": 11.47, "between fields of ±1 MV/cm": 11.46}, "with_the_ions_clamped": {"e33_C_per_m2": -0.39, "C33_GPa": 359}, "ions'_part_of_e33_C_per_m2": {"linear": 3.2, "between strains of ±0.5%": 3.2}}}}, "changes": {"from": "AlN with Mg on 25% of the cation sites and Zr on 25% of the cation sites, stress-free", "the wurtzite phase's static permittivity along c": {"r²SCAN+rVV10": 0.97, "r²SCAN": 1.31, "PBEsol": 0.79, "LDA": 0.22, "HSE06": 1.15, "methods_agree_on_the_sign": "yes"}, "the wurtzite phase's e33, in C/m²": {"r²SCAN+rVV10": -0.39, "r²SCAN": -0.35, "PBEsol": -0.48, "LDA": -0.56, "HSE06": -0.45, "methods_agree_on_the_sign": "yes"}, "the wurtzite phase's d33 with its plane clamped, in pm/V": {"r²SCAN+rVV10": -5.87, "r²SCAN": -5.43, "PBEsol": -8.19, "LDA": -8.3, "HSE06": -6.66, "methods_agree_on_the_sign": "yes"}, "the wurtzite phase's thickness coupling kt², in %": {"r²SCAN+rVV10": -10.4, "r²SCAN": -9.8, "PBEsol": -12.2, "LDA": -12.3, "HSE06": -11.6, "methods_agree_on_the_sign": "yes"}, "the wurtzite phase's C33, in GPa": {"r²SCAN+rVV10": 42, "r²SCAN": 41, "PBEsol": 41, "LDA": 42, "HSE06": 44, "methods_agree_on_the_sign": "yes"}}, "r²SCAN+rVV10_structure_of_the_wurtzite_phase": {"cell_A": [[9.99, 0.0, 0.0], [0.0, 11.535, 0.0], [0.0, 0.0, 9.973]], "fractional_positions": {"Al": "0.9932 0.0044 0.0031; 0.1485 0.2476 0.0045; 0.9920 0.1640 0.2520; 0.0038 0.0107 0.5060; 0.1554 0.2451 0.5036; 0.9968 0.1574 0.7563; 0.9938 0.5003 0.0092; 0.9981 0.6638 0.2464; 0.1553 0.9212 0.2541; 0.9953 0.4936 0.4994; 0.9986 0.6737 0.7607; 0.1557 0.9187 0.7552; 0.5115 0.7533 0.0063; 0.5052 0.9169 0.2538; 0.5002 0.7517 0.5023; 0.5038 0.9164 0.7549; 0.8336 0.2437 0.0062; 0.6798 0.1615 0.2469; 0.8417 0.2487 0.5013; 0.6731 0.1587 0.7609; 0.6758 0.5023 0.0093; 0.8418 0.9228 0.2474; 0.6700 0.4980 0.5004; 0.8418 0.9211 0.7625", "Mg": "0.1545 0.4162 0.2618; 0.1486 0.7540 0.0012; 0.5105 0.2430 0.9948; 0.3288 0.9988 0.5145; 0.3296 0.1648 0.7562; 0.5061 0.4085 0.7625; 0.3376 0.5044 0.5105; 0.3309 0.6838 0.7628; 0.6768 0.9988 0.0036; 0.8414 0.4118 0.2513; 0.8396 0.7519 0.0111; 0.6717 0.6708 0.2467", "Zr": "0.1582 0.4130 0.7297; 0.1670 0.7539 0.4935; 0.3304 0.9912 0.9771; 0.3231 0.1619 0.2320; 0.5083 0.4172 0.2306; 0.5008 0.2512 0.4963; 0.3286 0.5003 0.9772; 0.3342 0.6761 0.2269; 0.6711 0.0013 0.4912; 0.8308 0.4093 0.7443; 0.8383 0.7499 0.4759; 0.6682 0.6726 0.7456", "N": "0.0005 0.0045 0.1959; 0.1449 0.2454 0.1948; 0.9973 0.1673 0.4443; 0.1558 0.4094 0.4801; 0.9988 0.0013 0.6953; 0.1504 0.2354 0.6934; 0.9948 0.1656 0.9457; 0.1436 0.4053 0.9443; 0.9997 0.5118 0.1945; 0.1514 0.7602 0.2200; 0.0038 0.6483 0.4417; 0.1527 0.9272 0.4444; 0.9894 0.5177 0.6904; 0.1514 0.7594 0.7014; 0.9962 0.6509 0.9430; 0.1462 0.9239 0.9440; 0.3306 0.9825 0.1989; 0.5133 0.2360 0.2162; 0.3182 0.1725 0.4465; 0.5118 0.4235 0.4473; 0.3315 0.9857 0.7290; 0.5145 0.2373 0.7010; 0.3180 0.1714 0.9776; 0.5130 0.4213 0.9769; 0.3268 0.4985 0.1930; 0.5096 0.7651 0.1941; 0.3453 0.6750 0.4449; 0.5006 0.9083 0.4443; 0.3328 0.5023 0.7364; 0.5015 0.7631 0.6904; 0.3416 0.6797 0.9806; 0.5113 0.9046 0.9423; 0.6704 0.9985 0.2229; 0.8350 0.2367 0.1948; 0.6832 0.1747 0.4409; 0.8330 0.4124 0.4701; 0.6706 0.9963 0.7025; 0.8358 0.2316 0.6917; 0.6830 0.1684 0.9440; 0.8325 0.4131 0.9542; 0.6761 0.5033 0.1962; 0.8468 0.7607 0.2315; 0.6598 0.6619 0.4683; 0.8514 0.9291 0.4432; 0.6650 0.4992 0.6918; 0.8459 0.7626 0.6941; 0.6611 0.6611 0.9529; 0.8475 0.9197 0.9471"}}, "run_times": ["one phase's search with PET-MAD, and its r²SCAN+rVV10 relaxations in our DFT code, 2 runs (96 atoms): 136 to 371 s each on 8 vCPUs (Intel Xeon).", "r²SCAN+rVV10 relaxations and responses to fields and strains, for 1 phase, in our DFT code (96 atoms): 773 s on 16 vCPUs (Intel Xeon).", "the phases relaxed again in r²SCAN, in our DFT code, with steps from PET-MAD (96 atoms): 85 s on 8 vCPUs (Intel Xeon).", "r²SCAN relaxations and responses to fields and strains, for 1 phase, in our DFT code (96 atoms): 1,527 s on 16 vCPUs (Intel Xeon).", "the phases relaxed again in PBEsol, in our DFT code, with steps from PET-MAD (96 atoms): 103 s on 8 vCPUs (Intel Xeon).", "PBEsol relaxations and responses to fields and strains, for 1 phase, in our DFT code (96 atoms): 512 s on 16 vCPUs (Intel Xeon).", "the phases relaxed again in LDA, in our DFT code, with steps from PET-MAD (96 atoms): 45 s on 8 vCPUs (Intel Xeon).", "LDA relaxations and responses to fields and strains, for 1 phase, in our DFT code (96 atoms): 282 s on 16 vCPUs (AMD EPYC).", "HSE06 relaxations and responses to fields and strains, for 1 phase, in our DFT code (96 atoms): 5,511 s on 16 vCPUs (AMD EPYC)."]}